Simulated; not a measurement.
{"formula": "ThRh2B2C", "space_group": "I4/mmm", "property": "plasma frequency and Fermi velocity", "method": {"name": "r²SCAN", "program": "The DFT code and BoltzTraP2 26.3.1", "known_error": "In our tests on 28 metals, its plasma frequencies missed the measured ones by 13% in the median and were mostly too high, most of all in the magnets Fe and FeSn, at 1.7 and 2.6 times the measured."}, "notes": ["BoltzTraP2 interpolated the bands from 264 irreducible k-points. The sums over the Fermi surface are at 300 K, without spin–orbit coupling. The plasma frequency is Drude's, unscreened. All electrons are taken to have one mean free path λ, which isn't calculated. Correlations that make electrons heavier are left out."], "structure": {"cell": {"a": 3.867, "c": 10.208}, "sites": [["Th", "2a", 0, 0, 0], ["Rh", "4d", 0, 0.5, 0.25], ["B", "4e", 0, 0, 0.3515], ["C", "2b", 0, 0, 0.5]], "relaxed_in": "r²SCAN", "starting_structure": "a calculated one from the Open Quantum Materials Database"}, "values": {"plasma_frequency_eV": 4.29, "rms_fermi_velocity_1e5_m_per_s": 7.22, "resistivity_times_mean_free_path_1e-16_ohm_m2": 19.8, "lowest_plasma_frequency_eV": 3.99, "highest_plasma_frequency_eV": 4.83, "resistivity_times_mean_free_path_along_best_axis_1e-16_ohm_m2": 15.6, "resistivity_times_mean_free_path_along_worst_axis_1e-16_ohm_m2": 22.8}, "ground_state": {"method": "r²SCAN", "program": "dft", "energy_above_hull_meV_per_atom": 0, "magnetic_order": "none"}, "notes_on_the_results": {"notes": ["The plasma frequency is 3.99 eV in the ab plane and 4.83 along c, with a root mean square of 4.29.", "The resistivity times λ is 22.8 × 10⁻¹⁶ Ω m² in the ab plane and 15.6 along c, with a harmonic mean of 19.8."]}, "run_times": {"this_property": ["r²SCAN single point with band energies, 3 runs (6 atoms, 576 k-points): from 8 s (bands at 100 k-points) to 12 s (bands at 320 k-points) on 4 vCPUs (AMD EPYC), summing to 31 s.", "BoltzTraP2, band interpolation and Boltzmann transport, 2 runs (6 atoms, 3 bands): 5 s (264 irreducible k-points) and 6 s (100 irreducible k-points) on 4 vCPUs (AMD EPYC).", "Together these used 2.8 vCPU-minutes."]}}